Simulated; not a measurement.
{"formula": "RbKI2", "space_group": "R-3m", "property": "spin–orbit splittings at the band edges", "method": {"name": "r²SCAN with spin–orbit coupling", "program": "dft", "known_error": "In our tests on 11 semiconductors with no atom heavier than tellurium, r²SCAN's split-off energies were typically 5% under the measured ones (in Carrier and Wei, arXiv:cond-mat/0403409), while its gaps are usually too narrow, and its spin splittings have had only one test against measurement (Sakano et al., arXiv:1205.3005)."}, "notes": ["The bands, and so the gap, were made self-consistent with spin–orbit coupling, with no atom moved.", "The crystal has an inversion, which with time reversal keeps every level twofold, so no band's spins are split.", "The remaining notes are on the crystal's structure and ground state.", "The gap of a halide in r²SCAN+rVV10 is typically 25 to 35% too narrow, by our tests.", "With spin–orbit coupling a gap in r²SCAN+rVV10 is usually too narrow, so it needn't be nearer the real one than the gap without."], "values": {"r²SCAN_gap_without_the_coupling_eV": 4.59, "r²SCAN_gap_with_the_coupling_eV": 4.28, "valence_top_at": "Γ", "conduction_bottom_at": "Γ", "valence_spin_splitting_meV": 0, "valence_spin_splitting_coefficient_α_eV_Å": 0, "conduction_spin_splitting_meV": 0, "conduction_spin_splitting_coefficient_α_eV_Å": 0}, "structure": {"cell": {"a": 5.052, "c": 24.837}, "sites": [["Rb", "3a", 0, 0, 0], ["K", "3b", 0, 0, 0.5], ["I", "6c", 0, 0, 0.246]], "relaxed_in": "r²SCAN+rVV10", "starting_structure": "a calculated one from the Alexandria database"}, "ground_state": {"method": "r²SCAN+rVV10", "program": "dft", "energy_above_hull_meV_per_atom": 1, "magnetic_order": "none"}, "notes_on_the_results": {"notes": ["Without the coupling, the valence edge at Γ has three levels within 2.4 meV. With it, the second pair of levels there lies 1.9 meV lower than the first, and the third 385 meV lower. The closest fit to one threefold level has a split-off energy of 384 meV. That doesn't count as a value, since without the coupling another level lies 356 meV lower, and the coupling here may be strong enough to mingle the two.", "Without the coupling, the conduction edge isn't a threefold level that lies clear of the other bands, so it gets no split-off energy."]}, "run_times": {"this_property": ["r²SCAN single point, 2 runs (4 atoms): 4 s (49 k-points) and 11 s (242 k-points) on 4 vCPUs (Intel Xeon).", "r²SCAN single point with band energies, 2 runs (4 atoms, 49 k-points): 7 s (bands at 3 k-points) and 9 s (bands at 35 k-points) on 4 vCPUs (Intel Xeon).", "r²SCAN+SOC single point with band energies (4 atoms, 49 k-points, with a search for the band edges over many further k-points): 10 s on 16 vCPUs (Intel Xeon).", "Together these used 4.7 vCPU-minutes."]}}